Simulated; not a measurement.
{"formula": "Sc6CrSb2", "space_group": "P-62m", "property": "optical response and colour of a metal", "method": {"name": "r²SCAN", "program": "dft", "known_error": "In our tests on 21 metals, its reflectance near 633 nm missed the measured one by 4 percentage points in the median, but by 19 to 28 in copper, TiN and AuAl₂, and in an earlier test by 38 in VN."}, "notes": ["The spectrum is that of independent particles, without local fields or spin–orbit coupling. The free electrons' damping isn't calculated, but taken as 0.1 eV. The transitions between bands are smeared by 0.1 eV, and their lifetimes, which would smooth peaks and dips, are left out.", "A reflectance is a flat surface's at normal incidence, and the colour is that of its mirror reflection in daylight. They and ε are means over polarisations. The film is free-standing and has that mean ε, and the sunlight is AM1.5G. The sphere is far smaller than the wavelength, and a value for a range is a mean over photon energy. The dip is the lowest clear local minimum from 390 to 750 nm, and its place is only rough.", "These are the figures of the magnetic order that is given, and can change much with that order. The plasma energy and colour can be far off if the moments are false.", "The lowest plasmon is taken as the first energy at which ε₁ rises through zero with an ε₂ under 2, or under 5 if that zero is sharp. The strongest peak of energy loss can lie far higher. Over 8 eV ε₁ often grazes zero, so the plasmon can be many eV wide, and another zero could have counted. Its energy hasn't been tested against measurement.", "The remaining notes are on the crystal's structure and ground state.", "r²SCAN puts the magnetic metals Cr, Fe and Co too low in energy beside many of their compounds, so one that has been made can seem unstable, most of all where that element is among its competing phases.", "r²SCAN can give a metal moments that are too large, or that the real one lacks, and can choose the wrong order."], "values": {"unscreened_plasma_energy_of_free_electrons_eV": 1.54, "least_unscreened_plasma_energy_over_polarisations_eV": 1.17, "polarisation_of_plasmon_and_onset": "along c", "lowest_plasmon_eV": 14.62, "interband_onset_eV": null, "reflectance_percent": {"450 nm": 38, "550 nm": 41, "633 nm": 43, "650 nm": 42}, "permittivity_at_633_nm": {"ε1": 4.7, "ε2": 14}, "dip_in_reflectance": {"wavelength_nm": 450, "reflectance_percent": 38}, "interband_ε2": {"0.5 eV": 23, "0.75 eV": 25, "1 eV": 25, "1.25 eV": 29, "1.5 eV": 21, "2 eV": 14, "3 eV": 11, "5 eV": 7.8}, "colour_CIELAB": {"L*": 71, "a*": 0, "b*": 4, "C*": 4}, "sunlight_absorbed_by_an_opaque_piece_percent": 53, "daylight_through_a_10_nm_film_percent": 34, "width_of_hyperbolic_range_eV": 0.0, "absorption_of_a_small_sphere_in_water_um2_per_um3": {"400 to 700 nm": 15, "700 to 1350 nm": 5.7}, "mean_interband_ε2_from_800_to_2500_nm": 25}, "structure": {"cell": {"a": 7.618, "c": 4.114}, "sites": [["Sc", "3f", 0.402, 0, 0], ["Sc", "3g", 0.762, 0, 0.5], ["Cr", "1a", 0, 0, 0], ["Sb", "2d", "1/3", "2/3", 0.5]], "relaxed_in": "r²SCAN", "starting_structure": "a calculated one from the Alexandria database"}, "ground_state": {"method": "r²SCAN", "program": "dft", "energy_above_hull_meV_per_atom": 7, "magnetic_order": "ferrimagnetic"}, "notes_on_the_results": {"notes": ["The free electrons' plasma energy is 1.54 eV (1.2 across c and 2.1 along c). The plasmon is given for light polarised along c, where the crystal conducts best. That polarisation's ε₁ first rises through zero at 0.38 eV, but with an ε₂ of 9.5 that is too damped to count as a plasmon. The lowest zero that is sharp, or has little loss, is the plasmon at 14.62 eV.", "Up to 8 eV, the mean ε₂ of the transitions between bands has local peaks of 30 at 1.2 eV and 14 at 3.4 eV. For light polarised along c, the ε₂ of the transitions between bands is already over 1 at 0.3 eV, the lowest energy that is looked at, so no onset is given. A clear window, in which it stays under 1 just above the plasmon, is looked for only where the plasmon lies under 5 eV.", "At 633 nm, depending on the polarisation, it reflects 41% across c and 46% along c, a contrast of 5 points.", "The absorption of a small sphere of it in water has no strong, clear peak between 0.5 and 5 eV, but rises to 62 μm² per μm³ by 5 eV. The sphere's plasmon needs ε₁ near −3.5 and a small ε₂.", "From 3.87 eV to 4.26 eV, ε₁ is negative for one polarisation and positive for another, and that is the widest of several such stretches. But to count as hyperbolic it has to be larger in size than ε₂ in both, and no such range is 0.05 eV wide. Within that stretch it comes nearest at 4.10 eV, where ε is 1.1 + 9.5i across c and −1.2 + 11i along c."]}, "run_times": {"this_property": ["r²SCAN single point with independent-particle optics (9 atoms, 588 k-points, 151 bands, k·p interpolation between the k-points, spin-polarised): 5.9 min on 4 vCPUs (Intel Xeon)."]}}